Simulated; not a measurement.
{"formula": "LaLuO3", "space_group": "Pnma", "property": "vacancy", "of": {"defect": "Lu vacancy", "charge": 0}, "method": {"name": "r²SCAN supercell, relaxed in a fixed cell", "program": "dft", "known_error": "In 25 pure metals the vacancy's energy was 0.3 eV from the measured one on average and up to 1.1 eV off, and five vacancies other than O's in compounds with a gap were 0.2 to 1.1 eV too low; no alloy or metallic compound was checked, and of magnetic compounds only two oxides, whose O vacancies were 0.3 and 0.9 eV too high."}, "notes": ["It is in a supercell of 80 atoms that repeats every 11.6 Å.", "In the compound the chemical potential of Lu is at most its element's, and wherever it is lower, the vacancy costs less by as much.", "Only the neutral defect was calculated, though in a crystal with a gap a charged one may cost less.", "The remaining notes are on the crystal's structure and ground state.", "The gap in r²SCAN is typically 20 to 30% too narrow, by our tests."], "caution": "Some of these results are doubtful; see the notes after them.", "values": {"formation_energy_with_its_atom_put_in_its_element_eV": 13.64, "the_same_with_no_atom_moved_eV": 15.33, "element_as": "hcp Lu (space group P6_3/mmc, ferromagnetic in r²SCAN, unlike the real metal; the moments lower that metal by about 25 meV per Lu atom)", "change_of_net_moment_muB": 1.0}, "structure": {"cell": {"a": 6.009, "b": 8.373, "c": 5.818}, "sites": [["La", "4c", 0.0491, 0.25, 0.4856], ["Lu", "4a", 0, 0, 0], ["O", "4c", 0.4498, 0.25, 0.62], ["O", "8d", 0.1963, 0.5637, 0.6947]], "relaxed_in": "r²SCAN", "starting_structure": "a calculated one from the Materials Project"}, "ground_state": {"method": "r²SCAN", "program": "dft", "energy_above_hull_meV_per_atom": 0, "magnetic_order": "none"}, "notes_on_the_results": {"notes": ["Relaxing moves the nearest atoms: 6 O by between 0.59 Å inwards and 0.26 Å outwards. That counts only the distance from the site, and the whole move is up to 1.29 Å. The distances that shorten by 0.4 Å or more, to under 3.6 Å, are 2 La–O from 3.03 to 2.52 Å, 1 O–O from 3.07 to 1.33 Å, 1 Lu–O from 4.07 to 3.06 Å, 1 La–O from 4.70 to 3.59 Å and 1 O–O from 3.79 to 3.04 Å.", "The crystal's gap in r²SCAN is 4.65 eV, and the vacancy leaves 1.0 empty states in it, about 0.5 eV above the valence band, and 2.0 empty states in it, about 3.9 eV above the valence band.", "Many real oxides, nitrides and halides trap a hole on one or two anions beside a cation's vacancy, and a functional without exact exchange tends to spread it. So such a vacancy's empty levels may lie much deeper in the gap, and nothing here shows that it is a shallow acceptor.", "A learned potential (PET-OMat) gave DFT its first guess. It also pushed the atoms around this vacancy to look for other minima, and the lowest that it reached in that way led DFT to the form that counts. Such a search can miss a still lower one. Four further starting structures for DFT had a new bond between two of the vacancy's anions. Those gave no clearly lower form. Also relaxed: the same site from a starting structure with bonded anions, 0.08 eV higher (its largest move is O's 1.50 Å and its shortest new contact is O–O at 1.33 Å); the same site from a starting structure with bonded anions, 0.24 eV higher (its largest move is O's 1.44 Å and its shortest new contact is O–O at 1.35 Å); the same site from its first guess, 0.36 eV higher (its largest move is La's 0.34 Å); the same site from a starting structure with bonded anions, 0.39 eV higher."]}, "run_times": {"this_property": ["The learned potential PET-OMat, relaxations of a supercell with a vacancy (79 atoms, 1 defect position): 50 s on 16 vCPUs (Intel Xeon).", "r²SCAN relaxation in a fixed cell, 15 runs (8 k-points): from 49 s (79 atoms, 5 steps) to 5.2 min (79 atoms, spin-polarised, 13 steps) on 16 vCPUs (AMD EPYC), summing to 36 min.", "r²SCAN single point, 21 runs (79 atoms, spin-polarised): from 55 s to 6.9 min (both of those: 8 k-points) on 16 vCPUs (AMD EPYC), summing to 41 min.", "r²SCAN single point, 2 runs (20 atoms): 12 s (32 k-points) and 15 s (64 k-points) on 4 vCPUs (AMD EPYC).", "Together these used 21 vCPU-hours.", "Its runs, timed or not, include those on the perfect crystal, but not any shared ones behind its element's energy."]}}